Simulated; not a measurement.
{"material": "amorphous Al₄₉Si₃₄La₁₇ oxynitride with 8% N", "family": "silicate glasses and oxynitrides", "design": {"base": "Al", "second": "Si", "second_percent": 34, "third": "La", "third_percent": 17, "fourth": null, "fourth_percent": 0, "nitrogen": 8}, "nominal_atomic_percent": {"Al": 18.8, "La": 6.52, "N": 4.93, "O": 56.69, "Si": 13.05}, "method": "One cell of this glass, which learned potentials quenched from the melt and DFT then relaxed. One cell's values scatter about the glass's. Springs kept the hot anions from pairing. So fast a quench leaves more disorder than a real glass has, and the composition may really crystallise or unmix. VASP then calculated the cells in r²SCAN+rVV10 at one k-point, without spin. A cell counts as relaxed if no force is over 0.15 eV/Å. A learned potential proposes how the ions follow a strain or a field, and directions in which it slides are pinned. That can leave one cell's modulus a fifth too high. The moduli are Voigt's averages, an upper bound. Neighbours are counted within 1.32 times the cation's usual distance to its three nearest anions, and their means are over the cations. The mean bond length averages each kind of bond's median. The formation energy is from the elements' crystals and molecules, whose runs had their own cutoff and k-meshes, with no correction. ε∞ and the Born charges are plain r²SCAN's. The spectrum is VASP's r²SCAN+U, with a U of 3 eV on La's 4f shell, in Dudarev's form. It is of independent electrons on a 2×2×2 mesh, with the empty bands raised by HSE06's shift from r²SCAN+U's levels. Tauc's line is fitted where α is 30,000 to 200,000 per cm, and no gap is given where it ends well below the cells' lowest transitions. The index is at 633 nm, from ε∞ in a finite field, with that spectrum's dispersion.", "check_against_measurements": {"summary": "Against measurements on dense films and bulk glasses of oxides and oxynitrides, this method's mean error, and its root-mean-square error in a change, were: density 1% low and 5% (45 cases); Young's modulus 18% low and 21% (29 cases); index 1% high and 3% (34 cases); dielectric constant κ 3% low and 37% (76 cases); Tauc gap 13% low and 23% (31 cases, and 1 with no value). Over amorphous materials of all sorts, they were 1% high and 2% for 50 bond lengths, and 1% high and 13% for 53 coordination numbers. No formation energy or thermal conductivity was compared. Those cases had no U on La, so the Tauc gap and the index with it haven't been compared with measurements.", "properties": {"density": {"bar": "met", "least_change_taken_as_resolved": "12%"}, "Young's modulus": {"bar": "missed, with an error in a change of 21% (23% among films), against a bar of 11% and 64% for predicting no change", "least_change_taken_as_resolved": "26%"}, "refractive index": {"bar": "missed, with an error in a change of 4.1% among films, against a bar of 3.5% and 19% for predicting no change", "least_change_taken_as_resolved": "7%"}, "dielectric constant κ": {"bar": "missed, with an error in a change of 37% (45% among films), against a bar of 15% and 90% for predicting no change", "least_change_taken_as_resolved": "57%"}, "Tauc gap": {"bar": "missed, with an error in a change of 23%, against a bar of 9% and 39% for predicting no change", "least_change_taken_as_resolved": "26%"}, "mean bond length": {"bar": "missed, with an error in a change of 2.7% among films, against a bar of 2% and 22% for predicting no change", "least_change_taken_as_resolved": "4%"}, "mean coordination number": {"bar": "missed, with an error in a change of 13% (15% among films), against a bar of 10% and 69% for predicting no change", "least_change_taken_as_resolved": "17%"}}}, "atoms_in_the_cell": {"Al": 18, "La": 7, "N": 5, "O": 56, "Si": 13}, "density_g_per_cm3": 3.718, "youngs_modulus_gpa": 110.577, "mean_coordination": 4.789, "mean_bond_length_angstrom": 1.975, "formation_energy_ev_per_atom": -3.073, "static_dielectric_constant": 10.556, "refractive_index": 1.744, "tauc_gap_ev": 5.401, "bulk_modulus_gpa": 94.071, "shear_modulus_gpa": 42.396, "electronic_dielectric_constant": 2.986, "hse06_gap_between_levels_at_gamma_ev": 4.872, "failures": [], "structure_from_the_learned_potential": {"cubic_cell_side_angstrom": 10.766, "positions_angstrom": {"Al": [[3.745, 8.393, 3.825], [8.294, 4.651, 0.154], [1.412, 10.251, 2.694], [6.35, 5.924, 7.425], [7.732, 1.707, 10.249], [9.027, 1.97, 5.087], [3.592, 8.772, 0.916], [2.715, 2.216, 9.618], [7.925, 8.482, 6.411], [6.968, 9.1, 3.814], [10.369, 2.933, 9.195], [0.577, 0.863, 6.65], [5.99, 7.329, 10.014], [4.665, 0.301, 9.872], [10.157, 9.894, 4.574], [4.813, 10.673, 3.98], [7.9, 3.212, 7.581], [6.518, 0.617, 6.326]], "La": [[0.79, 4.626, 1.021], [9.149, 9.273, 0.85], [3.081, 9.637, 7.394], [9.119, 6.365, 3.379], [3.169, 5.479, 8.072], [5.124, 5.462, 1.755], [10.006, 6.359, 7.918]], "N": [[6.466, 0.596, 9.67], [6.918, 5.798, 10.516], [6.538, 4.239, 8.116], [9.017, 4.316, 1.767], [10.729, 2.902, 5.01]], "O": [[9.857, 0.506, 5.68], [6.489, 7.976, 5.194], [3.761, 9.671, 5.067], [5.291, 9.23, 3.078], [8.595, 9.085, 4.827], [10.469, 6.834, 5.543], [8.725, 2.31, 8.899], [2.326, 1.044, 6.475], [4.741, 3.831, 3.187], [2.257, 2.96, 3.309], [3.293, 2.995, 8.066], [4.243, 10.413, 0.697], [0.188, 2.388, 7.562], [3.773, 2.076, 0.304], [6.929, 5.774, 3.774], [7.232, 8.608, 9.753], [4.502, 4.589, 10.074], [8.724, 1.57, 0.933], [0.8, 9.254, 5.419], [8.432, 2.079, 3.49], [3.945, 2.834, 5.494], [2.776, 4.955, 4.708], [1.114, 0.68, 3.993], [9.292, 10.488, 9.567], [7.66, 1.997, 6.289], [0.508, 5.433, 3.285], [0.658, 10.414, 7.934], [10.76, 2.473, 2.327], [2.722, 9.007, 2.491], [7.872, 8.375, 2.435], [1.908, 0.567, 1.425], [6.967, 3.309, 10.636], [4.579, 6.849, 3.771], [1.907, 7.477, 7.015], [9.24, 4.154, 6.833], [10.694, 8.32, 9.463], [4.112, 1.059, 2.913], [2.702, 5.793, 2.1], [4.965, 9.509, 8.909], [2.236, 8.532, 10.604], [0.976, 4.803, 7.088], [7.812, 6.828, 7.113], [1.432, 6.137, 9.74], [3.137, 0.61, 9.059], [6.437, 0.025, 4.68], [2.088, 7.343, 4.341], [1.135, 2.844, 10.05], [7.036, 9.909, 7.29], [5.222, 6.814, 8.475], [4.809, 7.591, 0.535], [4.905, 0.977, 6.934], [10.52, 9.634, 2.821], [10.757, 7.195, 0.944], [9.739, 4.524, 9.81], [5.333, 5.735, 6.02], [9.414, 8.772, 7.403]], "Si": [[5.854, 6.514, 4.719], [3.471, 0.947, 1.446], [0.859, 2.254, 3.7], [6.082, 4.443, 9.735], [3.525, 3.602, 4.149], [1.002, 7.532, 10.469], [2.033, 5.859, 3.575], [10.156, 9.624, 8.549], [6.594, 9.857, 8.918], [1.068, 7.681, 5.628], [0.028, 3.673, 6.485], [3.618, 1.981, 6.809], [9.105, 2.645, 2.134]]}}, "structure_relaxed_by_dft": {"cubic_cell_side_angstrom": 10.759, "positions_angstrom": {"Al": [[3.745, 8.388, 3.827], [8.286, 4.653, 0.144], [1.407, 10.24, 2.706], [6.339, 5.903, 7.41], [7.739, 1.701, 10.231], [9.02, 1.966, 5.086], [3.573, 8.755, 0.925], [2.737, 2.23, 9.609], [7.912, 8.461, 6.414], [6.953, 9.107, 3.826], [10.378, 2.949, 9.17], [0.579, 0.85, 6.649], [5.969, 7.323, 9.996], [4.664, 0.294, 9.879], [10.142, 9.869, 4.591], [4.807, 10.674, 3.999], [7.898, 3.208, 7.57], [6.52, 0.612, 6.329]], "La": [[0.774, 4.621, 1.028], [9.093, 9.363, 0.856], [3.078, 9.632, 7.391], [9.162, 6.433, 3.334], [3.156, 5.475, 8.097], [5.149, 5.464, 1.755], [10.003, 6.352, 7.913]], "N": [[6.465, 0.586, 9.671], [6.894, 5.788, 10.502], [6.532, 4.226, 8.108], [9.013, 4.323, 1.76], [10.721, 2.908, 4.99]], "O": [[9.852, 0.502, 5.677], [6.46, 7.988, 5.21], [3.761, 9.658, 5.082], [5.278, 9.23, 3.09], [8.585, 9.051, 4.828], [10.466, 6.839, 5.52], [8.732, 2.322, 8.891], [2.322, 1.039, 6.473], [4.766, 3.816, 3.17], [2.259, 2.968, 3.285], [3.3, 2.996, 8.043], [4.23, 10.389, 0.703], [0.194, 2.381, 7.543], [3.785, 2.058, 0.307], [6.961, 5.822, 3.757], [7.227, 8.586, 9.736], [4.489, 4.555, 10.064], [8.719, 1.56, 0.934], [0.814, 9.258, 5.421], [8.43, 2.078, 3.487], [3.948, 2.798, 5.464], [2.804, 4.941, 4.696], [1.12, 0.685, 3.99], [9.244, 10.491, 9.534], [7.662, 1.984, 6.29], [0.524, 5.429, 3.296], [0.65, 10.4, 7.938], [10.753, 2.468, 2.311], [2.709, 8.996, 2.502], [7.845, 8.424, 2.421], [1.897, 0.556, 1.426], [6.971, 3.302, 10.623], [4.58, 6.844, 3.758], [1.896, 7.474, 7.029], [9.238, 4.152, 6.828], [10.65, 8.319, 9.485], [4.104, 1.053, 2.919], [2.709, 5.797, 2.087], [4.961, 9.493, 8.908], [2.199, 8.526, 10.632], [0.977, 4.799, 7.094], [7.8, 6.811, 7.11], [1.403, 6.141, 9.745], [3.148, 0.62, 9.049], [6.444, 0.024, 4.681], [2.108, 7.333, 4.353], [1.154, 2.87, 10.026], [7.036, 9.898, 7.282], [5.205, 6.787, 8.461], [4.796, 7.586, 0.53], [4.908, 0.969, 6.929], [10.506, 9.616, 2.84], [10.713, 7.174, 0.975], [9.732, 4.534, 9.793], [5.34, 5.717, 5.997], [9.409, 8.751, 7.393]], "Si": [[5.859, 6.518, 4.71], [3.463, 0.933, 1.45], [0.862, 2.256, 3.687], [6.075, 4.425, 9.72], [3.542, 3.584, 4.126], [0.961, 7.529, 10.492], [2.053, 5.854, 3.573], [10.136, 9.611, 8.544], [6.595, 9.848, 8.912], [1.077, 7.68, 5.629], [0.034, 3.671, 6.465], [3.62, 1.972, 6.796], [9.097, 2.655, 2.128]]}}, "run_times": ["melt and quench on the learned potential PET-MAD-S 1.6 (with VASP's single points, to correct its pressure), 6 runs (99 to 104 atoms): 6,514 to 7,667 s each on 4 vCPUs (AMD EPYC).", "r²SCAN+rVV10 relaxation in VASP, 6 runs (99 to 104 atoms): 409 to 1,171 s each on 16 vCPUs (AMD EPYC).", "r²SCAN response to a field in VASP, 4 runs (99 atoms): 921 to 2,115 s each on 16 vCPUs (AMD EPYC, Intel Xeon).", "r²SCAN response to a field in VASP (again, by damped steps, as the Born charges had missed their sum rule) (99 atoms): 6,029 s on 16 vCPUs (AMD EPYC).", "r²SCAN+rVV10 force constants in VASP, 4 runs (99 atoms): 724 to 878 s each on 16 vCPUs (AMD EPYC).", "r²SCAN+rVV10 elastic constants in VASP, 6 runs (99 to 104 atoms): 847 to 1,632 s each on 16 vCPUs (AMD EPYC, Intel Xeon).", "HSE06 levels in VASP, 4 runs (99 atoms): 132 to 243 s each on 16 vCPUs (AMD EPYC, Intel Xeon).", "r²SCAN+U levels in VASP, 4 runs (99 atoms): 141 to 254 s each on 4 vCPUs (AMD EPYC).", "r²SCAN+U optical spectrum in VASP, 4 runs (99 atoms): 507 to 695 s each on 16 vCPUs (AMD EPYC, Intel Xeon)."]}